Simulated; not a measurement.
{"formula": "Na5SrTaP4", "space_group": "Cc", "property": "relaxed structure and formation energy", "method": {"name": "r²SCAN", "program": "dft", "known_error": "On compounds other than oxides and halides in our tests, it missed measured formation enthalpies by 0.06 eV per atom and volumes by 1.6% on average. Its competing phases and elements may have used any of our builds. Put on one zero, their energies agreed within 0.13 meV per atom in nine of ten, but about one magnetic run in fifty ended in another state."}, "notes": ["A learned potential took the relaxation's first steps, and DFT finished it. No distortion of lower symmetry was looked for, except any that an order of spins or orbitals brings, so the crystal may be unstable against one.", "The values with spin–orbit coupling rest on a further run, with no atom moved. All the others leave it out.", "The hull is built from a list of measured and predicted phases of these elements, in the same method. Most of those were relaxed by a learned potential and then loosely by DFT, which in a few left the potential's cell as it was.", "In our tests the cohesive energies of 22 transition metals missed by 0.4 eV per atom on average, and a compound carries its elements' errors in proportion.", "A label such as Na1 counts that element's sites, in the structure's order.", "Our list of phases has no other structure of this formula, so none was compared.", "The relaxed crystal is itself among the listed phases, one from the Materials Project.", "The gap in r²SCAN is typically 20 to 30% too narrow, by our tests."], "structure": {"cell": {"a": 9.302, "b": 16.073, "c": 7.355, "beta": 90.25}, "sites": [["Na", "4a", 0, 0.0329, 0], ["Na", "4a", 0.0118, 0.3608, 0.3367], ["Na", "4a", 0.2286, 0.4312, 0.8167], ["Na", "4a", 0.2874, 0.0708, 0.3452], ["Na", "4a", 0.3035, 0.2682, 0.5015], ["Sr", "4a", 0.2082, 0.2351, 0.0067], ["Ta", "4a", 0.009, 0.1647, 0.6126], ["P", "4a", 0.0038, 0.1685, 0.2885], ["P", "4a", 0.0042, 0.3068, 0.7177], ["P", "4a", 0.2182, 0.0962, 0.723], ["P", "4a", 0.2939, 0.4028, 0.2091]], "relaxed_in": "r²SCAN", "before_relaxation": {"source": "a calculated one from the Materials Project", "space_group": "Cc", "cell": {"a": 9.291, "b": 16.057, "c": 7.348, "beta": 90.12}, "sites": [["Na", "4a", 0, 0.0329, 0], ["Na", "4a", 0.0108, 0.36, 0.3329], ["Na", "4a", 0.2275, 0.4316, 0.8163], ["Na", "4a", 0.2871, 0.0709, 0.3418], ["Na", "4a", 0.3032, 0.2686, 0.5006], ["Sr", "4a", 0.2082, 0.2351, 0.0044], ["Ta", "4a", 0.0092, 0.1646, 0.6106], ["P", "4a", 0.0034, 0.1681, 0.2862], ["P", "4a", 0.0046, 0.3069, 0.7151], ["P", "4a", 0.2186, 0.096, 0.7197], ["P", "4a", 0.2942, 0.403, 0.2085]]}}, "values": {"formation_energy_eV_per_atom": -0.78, "energy_above_hull_meV_per_atom": 0, "cohesive_energy_eV_per_atom": 3.39, "band_gap_eV": 1.65, "gap_is_direct": false, "least_direct_gap_eV": 1.82, "density_g_per_cm3": 3.06, "volume_Å3_per_atom": 24.99, "magnetic_order": "none", "formation_energy_with_spin_orbit_eV_per_atom": -0.779, "band_gap_with_spin_orbit_eV": 1.64, "least_direct_gap_with_spin_orbit_eV": 1.82, "dimensions_of_bonding": 3, "is_polar": true, "nearest_neighbours_Å": {"Ta–P": 2.38, "Na–P": 2.85, "Sr–P": 3.01}, "neighbours": {"Na1": "6 P at 3.04 to 3.59 Å, 2 Ta at 3.28 and 3.55 Å and 3 Na (1 at 3.29, 1 at 3.35 and 1 at 3.49 Å) [NaP₆ octahedron, uneven bonds, angles 68 to 105°]", "Na2, Na3 and Na4": "4 P at 2.85 to 3.11 Å [NaP₄, with angles of 79 to 135°]", "Na5": "6 P at 2.99 to 3.57 Å, 1 Ta at 3.31 Å and 3 Na (1 at 3.32, 1 at 3.38 and 1 at 3.57 Å) [NaP₆ octahedron, uneven bonds, angles 69 to 106°]", "Sr": "6 P at 3.01 to 3.55 Å, 1 Ta at 3.32 Å and 2 Na at 3.45 and 3.46 Å [SrP₆ octahedron, uneven bonds, angles 69 to 103°]", "Ta": "4 P (1 at 2.38, 2 at 2.39 and 1 at 2.41 Å) [TaP₄ tetrahedron]", "P1": "1 Ta at 2.39 Å, 7 Na (5 at 2.99 to 3.11 and 2 at 3.57 to 3.59 Å) and 2 Sr at 3.01 and 3.55 Å", "P2": "1 Ta at 2.41 Å, 5 Na at 2.94 to 3.27 Å and 2 Sr at 3.07 and 3.23 Å", "P3 and P4": "1 Ta at 2.38 to 2.39 Å, 6 Na at 2.85 to 3.33 Å and 1 Sr at 3.06 to 3.18 Å"}, "lowest_mixture_of_other_formulas": [{"formula": "Na7TaP4", "space_group": "P2_1/c", "share_of_atoms": 0.727, "formation_energy_eV_per_atom": -0.63, "structure_is_from": "OQMD"}, {"formula": "SrP", "space_group": "P-62m", "share_of_atoms": 0.121, "formation_energy_eV_per_atom": -1.251, "structure_is_from": "the Materials Project"}, {"formula": "NaSrP", "space_group": "P-62m", "share_of_atoms": 0.091, "formation_energy_eV_per_atom": -0.989, "structure_is_from": "the Materials Project"}, {"formula": "TaP", "space_group": "I4_1md", "share_of_atoms": 0.061, "formation_energy_eV_per_atom": -1.028, "structure_is_from": "the Materials Project"}], "energy_above_that_mixture_meV_per_atom": -18}, "notes_on_the_results": {"notes": ["Through its 4 to 6 P, each Na shares faces with 1 to 4 Na, 0 to 2 Sr and 0 to 1 Ta, edges with 1 to 4 Na, 0 to 2 Sr and 1 Ta, and corners with 12 to 16 Na (Na–P–Na 86 to 151°), 0 to 4 Sr and 1 to 2 Ta. Through its 6 P, Sr shares faces with 4 Na and 1 Ta, edges with 6 Na and 1 Ta, and corners with 12 Na, 4 Sr (Sr–P–Sr 130 to 141°) and 1 Ta. Through its 4 P, Ta shares faces with 2 Na and 1 Sr, edges with 5 Na and 1 Sr, and corners with 8 Na and 1 Sr.", "The formation energy is relative to bcc Na, fcc Sr (ferromagnetic in r²SCAN, unlike the real metal; the moments lower that metal by about 8 meV per Sr atom), bcc Ta and black P (measured enthalpies usually start from red P or else from white P, which lies higher).", "No moments survive from a start with parallel spins.", "The band gap is indirect, from a point near k = (0.24, 0.28, 0.43) to Γ. The least direct gap lies at Γ. Here k is in the reciprocal axes of the conventional cell."]}, "run_times": {"relaxation_and_ground_state": ["The learned potential PET-MAD, first guess at the structure, which DFT may not use (22 atoms): 15 s on 4 vCPUs (AMD EPYC).", "r²SCAN single point, 2 runs (22 atoms): 19 s (3×3×3 k-mesh, spin-polarised) and 20 s (80 k-points) on 16 vCPUs (Intel Xeon).", "r²SCAN single point (22 atoms, 12 k-points): 14 s on 4 vCPUs (Intel Xeon).", "r²SCAN relaxation (22 atoms, 3×3×3 k-mesh, 6 steps): 22 s on 16 vCPUs (Intel Xeon).", "r²SCAN single point with band energies, 3 runs (22 atoms, 3×3×3 k-mesh): from 13 s (bands at 15 k-points) to 30 s (bands at 38 k-points) on 16 vCPUs (Intel Xeon), summing to 68 s.", "r²SCAN+SOC single point with band energies (22 atoms, 12 k-points, bands at 12 k-points): 44 s on 16 vCPUs (Intel Xeon).", "Together these used 48 vCPU-minutes."]}}